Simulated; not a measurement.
{"material": "ZrO2 with Ba on 3.12% of the cation sites and compensating vacancies on 1.56% of the O sites, as a (001) film at -2% biaxial strain", "series": ["Fluorite oxides with 1 Ba on cation sites and 1 anion vacancy, in a cell of 32 formula units, as a (001) film at -2% strain: the host changes", "ZrO2 with 1 X on cation sites and 1 anion vacancy, in a cell of 32 formula units, as a (001) film at -2% strain: the element X changes", "ZrO2 with 1 Ba on cation sites and 1 anion vacancy, in a cell of 32 formula units, as a (001) film: the strain changes", "ZrO2 with n Ba on cation sites and n anion vacancies, in a cell of 32 formula units, as a (001) film at -2% strain: the number n changes"], "method": "Plane-wave PAW DFT in our DFT code, with static nuclei, in a neutral periodic cell of 32 formula units, Zr31BaO63. Structures were searched with the learned potential PET-MAD, which also proposed the steps, and relaxed on r²SCAN+rVV10's forces at the k-point (¼, ¼, ¼). Values in r²SCAN, PBEsol and LDA are each relaxed again in that functional, on its own lattice, and HSE06's are single points on the r²SCAN+rVV10 structures. Energies, gaps and charges are taken on four k-points that include Γ, after a search for lower electronic states, which also tries spin in the main method, and in the others if the gap is narrow. A gap is between the last filled and the first empty level there, a defect's included. The smooth cutoff is centred at 570 eV, or 510 eV in HSE06. The film is a bulk cell with no surfaces, whose plane is held at this strain from the same composition's stress-free polar phase (positive is tensile). It can stretch and shear out of that plane. The polar phase's long axis is a, its polar and spacer layers alternate along b, and its polar axis is c. Space groups are those of the pure oxides. The starting state was tested for a plateau by relaxing its atoms further, towards 0.001 eV/Å, and then its cell if they moved, and any fall of over 0.5 meV per formula unit was kept. The reversed states and any minimum on a route weren't tested so. The cations are in one fixed quasi-random arrangement. Coordinations are Hoppe's effective ones, with their weighted bond lengths. The dopants' and vacancies' sites aren't searched again in the reversed state, so it can differ in energy. Uniform reversal is a climbing elastic band on which the rows of anions along c are held in step, as is the ions' net shift along a and b. The atoms are otherwise free. A barrier is its top over the starting state. That top wasn't tested for a second unstable direction, so a lower way may lie beside it. The polarisation is half the charge that a reversal moves along c, by Berry phases. Those phases, and the images' and the reversed state's energies, are at (¼, ¼, ¼). The steepest slope is the field along c at which the band's own path would run downhill throughout. Nothing is relaxed in a field, so it only estimates the intrinsic coercive field. Real films switch by nuclei and moving walls, at lower fields. The free path holds no atoms, and its barrier depends on the cell's size. It was searched with PET-MAD, on which its way between the saddles rests. The other methods have only the saddle that is highest in the main one.", "known_errors": ["The checks against measurements give mean differences, for r²SCAN+rVV10 unless another method is named. Our marks were set beforehand. A value's is in brackets, and changes between compositions or stresses have to be within 50% of their size, with 80% going the right way.", "The polarisation by the tetragonal route, against spontaneous ones inferred from Y-doped HfO2 films: 12% off on 3 values (mark 20%). This met our marks.", "That polarisation, against √3 times the remanent one of (111) HfO2 films with Ce, Y or Zr: 2.1 times as large on 5 values (mark 20%); the changes are 46% off; 2 of 2 go the right way. This missed our marks. A remanent value counts only the part of a film that is polar and switches.", "The steepest slope of a uniform reversal's energy against its polarisation, on the route where it's least, against the coercive fields along c of (111) HfO2 films with Ce, Y or Zr: 7.7 times as large on 5 values (mark 50%). This missed our marks. Films switch by nuclei and moving walls.", "Barriers have no measured values. Other dopants weren't checked, nor the effects of vacancies or strain.", "VASP's r²SCAN+rVV10 differs by 4% on 22 barriers (of 74 meV per formula unit on average).", "In undoped crystals, on 24 barriers (of 106 meV per formula unit on average), the differences from the RPA are 5% for r²SCAN+rVV10, 7% for r²SCAN, 5% for PBEsol, 9% for LDA and 12% for HSE06.", "The free path is searched twice, the second time harder, and the lower sound one is kept. ", "Our DFT code warns that the Berry phases' mesh is coarse, but 2×2×4 k-points changed 15 polarisations by 0.3% at most.", "Another quasi-random arrangement of the dopants changed 48 uniform barriers by 11% on average, and 37 meV per formula unit at most."], "doubts": ["Some of these results are doubtful; see the notes after them."], "starting_state": {"r²SCAN+rVV10": {"a_b_c_A": [5.186, 4.961, 5.178], "angles_deg": [90.1, 90.2, 90.0], "volume_per_cation_site_A3": 33.3, "by_element": {"Ba": {"coordination": 6.9, "bond_A": 2.586, "bader_charge_e": 1.52}, "Zr": {"coordination": 6.7, "bond_A": 2.129, "bader_charge_e": 2.68}, "O": {"coordination": 3.3, "bond_A": 2.128, "bader_charge_e": -1.34}}, "mean_anion_shifts_from_fluorite_A": {"tetragonal_along_a": 0.345, "polar_along_c": 0.311, "antipolar_along_c": 0.31}, "mean_stress_in_the_plane_GPa": -9.0}, "gap_eV": {"r²SCAN+rVV10": 4.26, "HSE06": 5.36}}, "uniform_reversal": {"by the tetragonal structure": {"motion": "The threefold oxygens go back through their fluorite sites, and the same layers end polar.", "no_band_to_a_reversed_state": "In r²SCAN+rVV10 the reversed state distorted past our own limits for counting it as that phase, or changed its variant. It ended 0.34 Å rms from the pure polar phase, with 9 atoms over 0.7 Å from its sites, and 49% of the way to the tetragonal phase.", "barrier_to_the_tetragonal_phase_meV_per_formula_unit": {"r²SCAN+rVV10": 43.1, "HSE06": 38.3}, "r²SCAN+rVV10": {"tetragonal_minimum": "yes", "anions'_mean_travel_against_the_cations_A": 0.29, "effective_charge_of_an_anion_over_that_travel_e": -2.04, "images": {"charge_switched_uC_per_cm2": [0.0, 7.3, 14.8, 23.1, 32.1, 44.0, 55.9], "energy_meV_per_formula_unit": [0.0, 7.2, 23.2, 37.7, 42.9, 35.9, 27.8], "largest_force_left_eV_per_A": 0.04}}, "top": {"r²SCAN+rVV10": {"a_b_c_A": [5.186, 4.961, 5.184], "angles_deg": [90.4, 90.4, 90.0], "volume_per_cation_site_A3": 33.34, "by_element": {"Ba": {"coordination": 7.1, "bond_A": 2.56, "bader_charge_e": 1.53}, "Zr": {"coordination": 6.5, "bond_A": 2.128, "bader_charge_e": 2.69}, "O": {"coordination": 3.3, "bond_A": 2.129, "bader_charge_e": -1.35}}, "mean_anion_shifts_from_fluorite_A": {"tetragonal_along_a": 0.28, "polar_along_c": 0.136, "antipolar_along_c": 0.109}, "mean_stress_in_the_plane_GPa": -9.4}, "gap_eV": {"r²SCAN+rVV10": 4.43, "HSE06": 5.56}}}, "with the layers changing roles": {"motion": "The spacer layers turn polar as the polar ones turn into spacers. Halfway is the Pbcn structure, or the tetragonal one where the antipolar shift vanishes.", "barrier_meV_per_formula_unit": {"r²SCAN+rVV10": 66.5, "r²SCAN": 62.8, "PBEsol": 59.9, "LDA": 57.9, "HSE06": 58.8}, "polarisation_uC_per_cm2": {"r²SCAN+rVV10": 55.5, "r²SCAN": 53.5, "PBEsol": 55.6, "LDA": 56.7}, "steepest_slope_as_a_field_there_and_back_MV_per_cm": {"r²SCAN+rVV10": [11.1, 8.1], "r²SCAN": [10.8, 7.9], "PBEsol": [10.2, 7.4], "LDA": [9.6, 6.7]}, "reversed_state's_energy_meV_per_formula_unit": {"r²SCAN+rVV10": 38.9, "r²SCAN": 36.1, "PBEsol": 35.2, "LDA": 37.4}, "antipolar_shift_near_halfway_A": {"r²SCAN+rVV10": 0.03, "r²SCAN": 0.04, "PBEsol": 0.04, "LDA": 0.04}, "r²SCAN+rVV10": {"anions'_mean_travel_against_the_cations_A": 0.574, "effective_charge_of_an_anion_over_that_travel_e": -2.04, "images": {"charge_switched_uC_per_cm2": [0.0, 8.9, 17.7, 26.7, 38.5, 46.6, 53.7, 59.8, 72.2, 86.0, 93.5, 101.5, 111.0], "energy_meV_per_formula_unit": [0.0, 10.0, 29.8, 45.0, 48.7, 44.3, 40.9, 41.1, 54.5, 66.3, 61.2, 48.4, 38.9], "largest_force_left_eV_per_A": 0.04}}, "top": {"r²SCAN+rVV10": {"a_b_c_A": [5.186, 4.961, 5.193], "angles_deg": [90.5, 89.8, 90.0], "volume_per_cation_site_A3": 33.4, "by_element": {"Ba": {"coordination": 6.8, "bond_A": 2.529, "bader_charge_e": 1.53}, "Zr": {"coordination": 6.4, "bond_A": 2.123, "bader_charge_e": 2.69}, "O": {"coordination": 3.2, "bond_A": 2.125, "bader_charge_e": -1.35}}, "mean_anion_shifts_from_fluorite_A": {"tetragonal_along_a": 0.288, "polar_along_c": -0.124, "antipolar_along_c": 0.134}, "mean_stress_in_the_plane_GPa": -10.3}, "gap_eV": {"r²SCAN+rVV10": 4.22, "HSE06": 5.32}}}, "across the cation planes": {"motion": "The threefold oxygens go on through a plane of cations, by the Pbcm structure. That moves charge the opposite way to the other two routes.", "barrier_meV_per_formula_unit": {"r²SCAN+rVV10": 110.7, "r²SCAN": 119.9, "PBEsol": 112.0, "LDA": 112.5, "HSE06": 135.0}, "polarisation_uC_per_cm2": {"r²SCAN+rVV10": 60.9, "r²SCAN": 62.1, "PBEsol": 61.5, "LDA": 62.4}, "steepest_slope_as_a_field_there_and_back_MV_per_cm": {"r²SCAN+rVV10": [17.3, 15.1], "r²SCAN": [17.7, 15.5], "PBEsol": [18.1, 15.9], "LDA": [20.0, 17.2]}, "reversed_state's_energy_meV_per_formula_unit": {"r²SCAN+rVV10": -0.1, "r²SCAN": -0.1, "PBEsol": -0.1, "LDA": -0.1}, "r²SCAN+rVV10": {"anions'_mean_travel_against_the_cations_A": 0.652, "effective_charge_of_an_anion_over_that_travel_e": -1.97, "images": {"charge_switched_uC_per_cm2": [0.0, 8.2, 17.9, 29.4, 41.4, 52.4, 73.7, 90.7, 103.5, 113.6, 121.8], "energy_meV_per_formula_unit": [0.0, 8.2, 36.1, 76.4, 103.2, 110.7, 103.8, 72.4, 32.9, 7.9, -0.1], "largest_force_left_eV_per_A": 0.04}}, "top": {"r²SCAN+rVV10": {"a_b_c_A": [5.186, 4.961, 5.147], "angles_deg": [90.5, 90.2, 90.0], "volume_per_cation_site_A3": 33.1, "by_element": {"Ba": {"coordination": 7.1, "bond_A": 2.61, "bader_charge_e": 1.52}, "Zr": {"coordination": 6.2, "bond_A": 2.12, "bader_charge_e": 2.67}, "O": {"coordination": 3.1, "bond_A": 2.112, "bader_charge_e": -1.34}}, "mean_anion_shifts_from_fluorite_A": {"tetragonal_along_a": 0.379, "polar_along_c": 0.59, "antipolar_along_c": 0.594}, "mean_stress_in_the_plane_GPa": -5.3}, "gap_eV": {"r²SCAN+rVV10": 3.89, "HSE06": 4.97}}}}, "easiest_uniform_route": {"r²SCAN+rVV10": "with the layers changing roles", "r²SCAN": "with the layers changing roles", "PBEsol": "with the layers changing roles", "LDA": "with the layers changing roles", "HSE06": "with the layers changing roles"}, "lowest_free_path_found": {"search": "PET-MAD relaxed 8 paths, towards 2 reversed states. The one that was kept, by its r²SCAN+rVV10 top, began as the route across the cation planes, taken by single rows of oxygen. It has 7 high summits in PET-MAD, of which r²SCAN+rVV10 refined 1.", "barrier_meV_per_formula_unit": {"r²SCAN+rVV10": 25.7, "r²SCAN": 26.2, "PBEsol": 24.9, "LDA": 27.5, "HSE06": 29.1}, "PET-MAD": {"deepest_well_on_the_way_under_both_polar_states_meV_per_formula_unit": 28}, "r²SCAN+rVV10": {"barrier_eV_per_cell": 0.82, "barrier_over_the_lowest_uniform_one": 0.39, "rows_of_oxygen_at_the_top": {"under a fifth of the way": 7, "on their way": 1, "over four fifths of the way": 0}}, "top": {"r²SCAN+rVV10": {"a_b_c_A": [5.186, 4.961, 5.188], "angles_deg": [88.9, 90.1, 90.0], "volume_per_cation_site_A3": 33.36, "by_element": {"Ba": {"coordination": 6.9, "bond_A": 2.591, "bader_charge_e": 1.52}, "Zr": {"coordination": 6.5, "bond_A": 2.126, "bader_charge_e": 2.68}, "O": {"coordination": 3.3, "bond_A": 2.123, "bader_charge_e": -1.34}}, "mean_anion_shifts_from_fluorite_A": {"tetragonal_along_a": 0.346, "polar_along_c": 0.385, "antipolar_along_c": 0.39}, "mean_stress_in_the_plane_GPa": -8.2}, "gap_eV": {"r²SCAN+rVV10": 4.24, "HSE06": 5.33}}}, "changes": {"from": "ZrO2 with Ba on 3.12% of the cation sites and compensating vacancies on 1.56% of the O sites, as a (001) film at 0% biaxial strain", "the barrier to uniform reversal with the layers changing roles, in meV per formula unit": {"r²SCAN+rVV10": 11.2, "r²SCAN": 12.2, "PBEsol": 8.2, "LDA": 4.7, "HSE06": 9.7, "methods_agree_on_the_sign": "yes"}, "the barrier to uniform reversal across the cation planes, in meV per formula unit": {"r²SCAN+rVV10": -17.3, "r²SCAN": -19.6, "PBEsol": -19.7, "LDA": -16.8, "HSE06": -23.2, "methods_agree_on_the_sign": "yes"}, "the barrier on the lowest free path found, in meV per formula unit": {"r²SCAN+rVV10": -9.8, "r²SCAN": -9.2, "PBEsol": -7.0, "LDA": -7.3, "HSE06": -8.7, "methods_agree_on_the_sign": "yes"}, "the polarisation that reverses across the cation planes, in μC/cm²": {"r²SCAN+rVV10": -2.4, "r²SCAN": -2.7, "PBEsol": -1.9, "LDA": -0.8, "methods_agree_on_the_sign": "yes"}}, "r²SCAN+rVV10_structure_at_the_top_with_the_layers_changing_roles": {"cell_A": [[10.371, 0.0, 0.0], [0.0, 9.922, 0.0], [0.044, -0.088, 10.386]], "fractional_positions": {"Ba": "0.9825 0.9762 0.9995", "Zr": "0.0107 0.9989 0.5337; 0.9861 0.2483 0.2738; 0.9894 0.2659 0.7822; 0.0132 0.4978 0.0377; 0.0124 0.4901 0.5257; 0.9857 0.7611 0.2846; 0.0174 0.7307 0.7572; 0.2309 0.9933 0.2760; 0.2491 0.0011 0.7714; 0.2582 0.2503 0.0344; 0.2600 0.2562 0.5253; 0.2399 0.4970 0.2800; 0.2463 0.4915 0.7880; 0.2640 0.7575 0.0324; 0.2568 0.7572 0.5265; 0.5130 0.0019 0.0250; 0.5044 0.9972 0.5262; 0.4880 0.2532 0.2762; 0.4924 0.2586 0.7773; 0.5051 0.5005 0.0302; 0.5076 0.4946 0.5302; 0.4918 0.7578 0.2809; 0.4970 0.7464 0.7674; 0.7376 0.0031 0.2781; 0.7417 0.0194 0.7621; 0.7543 0.2611 0.0342; 0.7620 0.2658 0.5319; 0.7383 0.4964 0.2861; 0.7475 0.5120 0.7868; 0.7484 0.7449 0.0375; 0.7596 0.7626 0.5329", "O": "0.1593 0.1151 0.1344; 0.0762 0.1070 0.3759; 0.1755 0.0982 0.6054; 0.0955 0.1123 0.8385; 0.1057 0.3656 0.1558; 0.1431 0.3674 0.4028; 0.1119 0.3628 0.6496; 0.1436 0.3601 0.9041; 0.1727 0.6016 0.1235; 0.0864 0.6127 0.3834; 0.1568 0.6158 0.6433; 0.0964 0.6029 0.8833; 0.1182 0.8487 0.1626; 0.1373 0.8673 0.4068; 0.1138 0.8665 0.6469; 0.1649 0.8528 0.8846; 0.4158 0.1493 0.1204; 0.3304 0.1468 0.3690; 0.4118 0.1416 0.6309; 0.3428 0.1379 0.8821; 0.3568 0.3894 0.1524; 0.3934 0.3881 0.4029; 0.3598 0.3856 0.6528; 0.3948 0.3837 0.9031; 0.4149 0.6475 0.1317; 0.3354 0.6439 0.3786; 0.4062 0.6372 0.6297; 0.3522 0.6331 0.8837; 0.3597 0.8961 0.1490; 0.3874 0.8872 0.4023; 0.3644 0.8807 0.6484; 0.4188 0.8796 0.8974; 0.6569 0.1144 0.1305; 0.5760 0.1051 0.3731; 0.6541 0.1236 0.6208; 0.5925 0.1229 0.8772; 0.6050 0.3682 0.1526; 0.6403 0.3652 0.4054; 0.6128 0.3781 0.6577; 0.6448 0.3840 0.9046; 0.6570 0.6083 0.1411; 0.5839 0.6116 0.3859; 0.6561 0.6267 0.6441; 0.6053 0.6360 0.8982; 0.6010 0.8642 0.1446; 0.6413 0.8656 0.4001; 0.6124 0.8780 0.6520; 0.6999 0.8981 0.9122; 0.8932 0.1493 0.1370; 0.8268 0.1484 0.3807; 0.9082 0.1460 0.6291; 0.8391 0.1551 0.8745; 0.8548 0.3952 0.1533; 0.8921 0.3880 0.4037; 0.8609 0.3949 0.6564; 0.8923 0.4035 0.9042; 0.9157 0.6457 0.1278; 0.8316 0.6458 0.3814; 0.9100 0.6399 0.6202; 0.8538 0.6752 0.8743; 0.8426 0.8713 0.1691; 0.8885 0.8915 0.4112; 0.8682 0.8863 0.6686"}}, "notes_on_the_results": {"doubts": ["In PET-MAD the free path passes through a structure 28 meV per formula unit below both polar states. The barrier that is given counts from the start, and the climb out of that structure is larger."]}, "run_times": ["tighter r²SCAN+rVV10 relaxations of the phases in our DFT code, 6 runs (95 atoms): 56 to 163 s each on 8 vCPUs (AMD EPYC, Intel Xeon).", "one route's r²SCAN+rVV10 relaxations and elastic bands in our DFT code, with starts and steps from PET-MAD, 3 runs (95 atoms): 735 to 822 s each on 8 vCPUs (AMD EPYC, Intel Xeon).", "a search for paths with PET-MAD, and its r²SCAN+rVV10 saddles in our DFT code, 2 runs (95 atoms): 680 to 1,077 s each on 16 vCPUs (AMD EPYC, Intel Xeon).", "r²SCAN+rVV10 single points in our DFT code, with a search for lower electronic states and Bader charges (95 atoms): 2,046 s on 8 vCPUs (Intel Xeon).", "the phases, bands and saddle relaxed again in r²SCAN, in our DFT code, with steps from PET-MAD (95 atoms): 852 s on 8 vCPUs (AMD EPYC).", "tighter r²SCAN relaxations of the phases in our DFT code (95 atoms): 271 s on 8 vCPUs (Intel Xeon).", "r²SCAN single points in our DFT code, with a search for lower electronic states (95 atoms): 1,156 s on 8 vCPUs (Intel Xeon).", "the phases, bands and saddle relaxed again in PBEsol, in our DFT code, with steps from PET-MAD (95 atoms): 1,346 s on 8 vCPUs (Intel Xeon).", "tighter PBEsol relaxations of the phases in our DFT code (95 atoms): 153 s on 8 vCPUs (AMD EPYC).", "PBEsol single points in our DFT code, with a search for lower electronic states (95 atoms): 202 s on 8 vCPUs (Intel Xeon).", "the phases, bands and saddle relaxed again in LDA, in our DFT code, with steps from PET-MAD (95 atoms): 850 s on 8 vCPUs (AMD EPYC).", "tighter LDA relaxations of the phases in our DFT code (95 atoms): 421 s on 8 vCPUs (Intel Xeon).", "LDA single points in our DFT code, with a search for lower electronic states (95 atoms): 139 s on 8 vCPUs (AMD EPYC).", "HSE06 single points in our DFT code, with a search for lower electronic states (95 atoms): 3,909 s on 16 vCPUs (AMD EPYC).", "r²SCAN+rVV10 single points in our DFT code, with a search for lower electronic states and Berry phases (95 atoms): 1,926 s on 8 vCPUs (Intel Xeon).", "r²SCAN single points in our DFT code, with a search for lower electronic states and Berry phases (95 atoms): 1,632 s on 8 vCPUs (Intel Xeon).", "PBEsol single points in our DFT code, with a search for lower electronic states and Berry phases (95 atoms): 304 s on 8 vCPUs (Intel Xeon).", "LDA single points in our DFT code, with a search for lower electronic states and Berry phases (95 atoms): 253 s on 8 vCPUs (Intel Xeon)."]}